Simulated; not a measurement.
{"formula": "Ba2CuO2Cl", "space_group": "R-3m", "property": "infrared spectrum", "method": {"name": "r²SCAN, from the harmonic vibrations at Γ and the Born charges", "program": "dft", "known_error": "In our tests of r²SCAN on 200 measured infrared and Raman lines of 41 crystals, half of the frequencies were within 1.6% and nine in ten within 7%, soft ones worst, but no intensity was compared with a measurement."}, "notes": ["By symmetry, the optical modes are 2A1g + 2Eg, seen in Raman spectra alone; and 3A2u + 3Eu, seen in infrared spectra alone.", "Only a few kinds of bond are examined in naming a mode's motion, so it may also stretch others.", "The lines are at their harmonic, transverse frequencies. Stability away from Γ wasn't calculated. Intensities are areas, averaged over directions and for a mole of the formula as it's written. A relative one has the largest as 100, and is null where symmetry forbids the line. Brackets give the direction of the field that is absorbed. Only the main shares of the kinetic energy are given.", "The remaining notes are on the crystal's structure and ground state.", "r²SCAN puts Cu's and Ag's filled d levels too high, so such a compound's gap is typically 0.8 to 1.5 eV too narrow, and can close."], "values": {"infrared_active_lines": 6, "strongest_line_cm-1": 299, "its_intensity_km_per_mol": 908, "total_intensity_km_per_mol": 1875, "highest_polar_longitudinal_frequency_cm-1": 683, "lines": [{"frequency_cm-1": 46, "symmetry": "Eg", "relative_intensity": null, "raman_active": true, "kinetic_energy": "Ba 90%"}, {"frequency_cm-1": 106, "symmetry": "Eu (⊥ c)", "relative_intensity": 9, "raman_active": false, "kinetic_energy": "Cl 90%"}, {"frequency_cm-1": 113, "symmetry": "A1g", "relative_intensity": null, "raman_active": true, "kinetic_energy": "Ba 100%"}, {"frequency_cm-1": 123, "symmetry": "Eu (⊥ c)", "relative_intensity": 23, "raman_active": false, "kinetic_energy": "Cu 75%, Ba 23%", "motion": "shifts CuO₂ groups"}, {"frequency_cm-1": 141, "symmetry": "A2u (∥ c)", "relative_intensity": 22, "raman_active": false, "kinetic_energy": "Cu 36%, Ba 32%, O 18%"}, {"frequency_cm-1": 167, "symmetry": "A2u (∥ c)", "relative_intensity": 2, "raman_active": false, "kinetic_energy": "Cl 77%, Cu 18%"}, {"frequency_cm-1": 255, "symmetry": "Eg", "relative_intensity": null, "raman_active": true, "kinetic_energy": "O 90%", "motion": "turns CuO₂ groups"}, {"frequency_cm-1": 299, "symmetry": "Eu (⊥ c)", "relative_intensity": 100, "raman_active": false, "kinetic_energy": "O 91%", "motion": "bends CuO₂ groups"}, {"frequency_cm-1": 611, "symmetry": "A1g", "relative_intensity": null, "raman_active": true, "kinetic_energy": "O 100%", "motion": "stretches Cu–O symmetrically"}, {"frequency_cm-1": 645, "symmetry": "A2u (∥ c)", "relative_intensity": 50, "raman_active": false, "kinetic_energy": "O 69%, Cu 31%", "motion": "stretches Cu–O antisymmetrically"}]}, "structure": {"cell": {"a": 4.282, "c": 28.382}, "sites": [["Ba", "6c", 0, 0, 0.2456], ["Cu", "3a", 0, 0, 0], ["O", "6c", 0, 0, 0.063], ["Cl", "3b", 0, 0, 0.5]], "relaxed_in": "r²SCAN", "starting_structure": "a measured one from the Crystallography Open Database"}, "ground_state": {"method": "r²SCAN", "program": "dft", "energy_above_hull_meV_per_atom": 0, "magnetic_order": "none"}, "notes_on_the_results": {"notes": ["The Born charges, as means over directions and each element's atoms, are 2.63 for Ba, −0.02 for Cu, −1.94 for O and −1.35 for Cl. A line's dipole needn't follow from the mean Born charges, since their principal values run from −0.71 to 1.34 for Cu."]}, "run_times": {"this_property": ["r²SCAN DFPT Γ-point phonons, permittivity and Born charges with their ground state (6 atoms, 100 k-points, further k-points of its own for the field's response): 15 s on 16 vCPUs (AMD EPYC)."]}}